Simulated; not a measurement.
{"guest": "P", "face": "TiSi(210)", "about": "P in place of Si, from the face inwards. That bears on whether it gathers at the face of a growing film of TiSi, or is buried in it. The face was cut from the crystal with a = 6.52, b = 3.63, c = 4.99 Å, with Si and Ti outermost.", "method": "Plane-wave PAW DFT in VASP 6.6.1, with its usual datasets at 450 eV. rev-vdW-DF2 made the structures, from the proposals of the learned potential PET-MAD. RPBE, BEEF-vdW and r²SCAN+rVV10 are single points on those, with all lengths scaled to each one's own lattice. The face is an ideal one, in a small cell with no other defect, and energies are electronic unless they say otherwise. The slab is Ti40Si40, 10.6 Å thick with its lowest 24 atoms held, in a cell of 0.97 nm² by 24 Å. Its k-mesh is 2×2 shifted for structures and 3×4 shifted for energies, which are extrapolated from a Gaussian smearing of 0.2 eV, and have a dipole correction. The slab's runs have no spin, and each state was tested for a magnet from one start in rev-vdW-DF2. Against rev-vdW-DF2's, lengths are +1.0% in RPBE, +0.1% in BEEF-vdW, -0.2% in r²SCAN+rVV10. The guest is counted from PH3 less 3/2 H2, in the gas, and the atom that it replaces from solid Si, which needn't be in equilibrium with this compound.", "search": "One Si atom was replaced in each of 4 of its planes. At each site, PET-MAD relaxed 32 starts up to 1.5 Å off the site, and DFT the lowest one or two that stayed within 2.4 Å of it and left the other atoms on theirs. Any structure in which whole planes of the film had slid was set aside, even if lower, since these values are for the unfaulted film. The guest may be lower between the atoms, on top of the face, or where a neighbour has filled the site, none of which is sought here, and nor is any barrier.", "known_errors": ["Our check against measurements, mostly quoted ones, had only lone atoms in pure metals, with no halogen and only two on a lattice site. It added the interstitials' zero-point energies. For the deepest H's energy against the enthalpy of solution in the bulk, in 14 cases (H), rev-vdW-DF2 was off by a mean 0.11 eV (24% of their mean size), and by 21% in the changes between them, which met our mark. The first figure is 42% in RPBE, 52% in BEEF-vdW and 23% in r²SCAN+rVV10. For the face's state against the deepest, beside the enthalpy of segregation, in 15 cases (C, S, Si and H), rev-vdW-DF2 was off by a mean 0.29 eV (23% of their mean size), and by 56% in the changes between them, which missed our mark. The first figure is 25% in RPBE, 25% in BEEF-vdW and 30% in r²SCAN+rVV10. Those on a lattice site were off by 0.70 eV (50%) and 0.75 eV (79%), against measurements that we had marked beforehand as weak.", "In random samples, the differences between a case's states and tops moved by a mean 0.01 eV (1% of their mean size) and at most 0.10 eV, in 174 cases, with two more k-points each way in rev-vdW-DF2. Lone atoms' formation energies then moved by a mean 0.01 eV (1% of their mean size) and at most 0.14 eV, in 171 cases. The Bader charges' grid wasn't tested.", "Our DFT code, a second code with its own datasets, differed on the energies between states and tops by a mean 0.02 eV (1% of their mean size) and at most 0.14 eV, in 122 cases, and in r²SCAN+rVV10 by a mean 0.02 eV (1% of their mean size) and at most 0.15 eV, in 122 cases. It didn't repeat the formation energies.", "On lattice sites, a larger slab moved those differences in rev-vdW-DF2 by a mean 0.11 eV (13% of their mean size) and at most 0.53 eV, in 18 cases, and the formation energies by a mean 0.09 eV (5% of their mean size) and at most 0.59 eV, in 20 cases.", "Between the atoms, a larger slab moved those differences in rev-vdW-DF2 by a mean 0.08 eV (4% of their mean size) and at most 0.37 eV, in 9 cases, and the formation energies by a mean 0.05 eV (4% of their mean size) and at most 0.20 eV, in 9 cases.", "With three times the starts, on the same potential, 1 of 119 states and 1 of 15 tops were new or over 0.05 eV lower."], "sites": [{"site_under_the_outermost_atoms_Å": 0.0, "the_guest_lies": "in the site", "formation_energy_eV": {"rev-vdW-DF2": -1.52, "RPBE": -1.03, "BEEF-vdW": -1.37, "r²SCAN+rVV10": -1.46, "range": "0.49 eV, 36% of their mean size", "signs": "agree"}, "energy_over_that_at_5.0_Å_eV": {"rev-vdW-DF2": -0.67, "RPBE": -0.74, "BEEF-vdW": -0.75, "r²SCAN+rVV10": -0.76, "range": "0.09 eV, 12% of their mean size", "signs": "agree"}, "in_rev-vdW-DF2": {"move_off_the_site_Å": 0.1, "height_over_the_clean_face's_outermost_atoms_Å": -0.1, "nearest_neighbours_Å": {"Si": [2.39], "Ti": [2.49, 2.53, 2.57, 2.6, 2.75]}, "bader_charge_e": -1.42, "largest_move_of_a_film_atom_Å": 0.05, "it_and_its_neighbours_Å": "P 0.00 0.00 -0.10; Si 0.93 2.12 -0.69; Ti -2.26 -0.99 -0.43; Ti 0.60 -2.34 -0.85; Ti 0.06 0.16 -2.67; Ti 2.58 0.08 -0.42; Ti -1.65 2.07 -0.84"}}, {"site_under_the_outermost_atoms_Å": 0.7, "the_guest_lies": "in the site", "formation_energy_eV": {"rev-vdW-DF2": -1.07, "RPBE": -0.52, "BEEF-vdW": -0.87, "r²SCAN+rVV10": -0.93, "range": "0.55 eV, 65% of their mean size", "signs": "agree"}, "energy_over_that_at_5.0_Å_eV": {"rev-vdW-DF2": -0.22, "RPBE": -0.23, "BEEF-vdW": -0.25, "r²SCAN+rVV10": -0.23, "range": "0.03 eV, 13% of their mean size", "signs": "agree"}, "in_rev-vdW-DF2": {"move_off_the_site_Å": 0.04, "height_over_the_clean_face's_outermost_atoms_Å": -0.7, "nearest_neighbours_Å": {"Si": [2.4, 2.53], "Ti": [2.47, 2.53, 2.54, 2.61, 2.73, 2.86]}, "bader_charge_e": -1.45, "largest_move_of_a_film_atom_Å": 0.07, "it_and_its_neighbours_Å": "P 0.00 0.00 -0.70; Si -2.24 0.48 0.01; Ti 1.60 -1.86 -0.44; Ti 2.24 1.17 -0.85; Si 0.22 1.65 -2.62; Ti -1.49 -2.05 -0.85; Ti -0.62 2.52 -0.44; Ti 0.86 -0.89 -3.14; Ti -2.04 0.43 -2.66"}}, {"site_under_the_outermost_atoms_Å": 3.4, "the_guest_lies": "in the site", "formation_energy_eV": {"rev-vdW-DF2": -0.92, "RPBE": -0.36, "BEEF-vdW": -0.7, "r²SCAN+rVV10": -0.77, "range": "0.56 eV, 81% of their mean size", "signs": "agree"}, "energy_over_that_at_5.0_Å_eV": {"rev-vdW-DF2": -0.07, "RPBE": -0.07, "BEEF-vdW": -0.07, "r²SCAN+rVV10": -0.07, "range": "0.00 eV, of values near zero", "signs": "agree"}, "in_rev-vdW-DF2": {"move_off_the_site_Å": 0.0, "height_over_the_clean_face's_outermost_atoms_Å": -3.35, "nearest_neighbours_Å": {"Si": [2.42, 2.43], "Ti": [2.45, 2.5, 2.51, 2.52, 2.56, 2.71, 2.76]}, "bader_charge_e": -1.64, "largest_move_of_a_film_atom_Å": 0.06, "it_and_its_neighbours_Å": "P 0.00 0.00 -3.35; Si -0.93 -2.09 -2.57; Si 1.54 -0.91 -4.99; Ti -0.07 -0.13 -0.90; Ti -0.18 1.13 -5.58; Ti -0.60 2.35 -2.69; Ti 2.29 1.03 -3.16; Ti -2.55 -0.06 -3.16; Ti 1.66 -2.04 -2.69; Ti -0.80 -1.96 -5.12"}}, {"site_under_the_outermost_atoms_Å": 5.0, "the_guest_lies": "in the site", "formation_energy_eV": {"rev-vdW-DF2": -0.84, "RPBE": -0.29, "BEEF-vdW": -0.62, "r²SCAN+rVV10": -0.7, "range": "0.55 eV, 90% of their mean size", "signs": "agree"}, "in_rev-vdW-DF2": {"move_off_the_site_Å": 0.02, "height_over_the_clean_face's_outermost_atoms_Å": -4.98, "nearest_neighbours_Å": {"Si": [2.42, 2.43], "Ti": [2.52, 2.52, 2.53, 2.54, 2.54, 2.7, 2.75]}, "bader_charge_e": -1.59, "largest_move_of_a_film_atom_Å": 0.05, "it_and_its_neighbours_Å": "P 0.00 0.00 -4.98; Si -0.17 -1.78 -3.34; Si 2.25 -0.52 -5.75; Ti -1.58 1.85 -5.61; Ti -2.20 -1.22 -5.15; Ti 0.16 -0.04 -7.50; Ti -0.83 0.80 -2.72; Ti 1.53 2.02 -5.13; Ti 0.66 -2.54 -5.62; Ti 2.03 -0.47 -3.18"}}], "run_times": ["rev-vdW-DF2 single points on a crystal at several volumes in VASP, 2 runs (2 to 8 atoms): 395 to 549 s each on 16 vCPUs (AMD EPYC, Intel Xeon).", "RPBE single points on a crystal at several volumes in VASP, 2 runs (2 to 8 atoms): 23 to 211 s each on 16 vCPUs (AMD EPYC, Intel Xeon).", "BEEF-vdW single points on a crystal at several volumes in VASP, 2 runs (2 to 8 atoms): 395 to 566 s each on 16 vCPUs (AMD EPYC, Intel Xeon).", "r²SCAN+rVV10 single points on a crystal at several volumes in VASP, 2 runs (2 to 8 atoms): 367 to 863 s each on 16 vCPUs (AMD EPYC).", "a search with the learned potential PET-MAD, 5 runs (80 atoms): 41 to 83 s each on 16 vCPUs (AMD EPYC, Intel Xeon).", "rev-vdW-DF2 relaxation of a slab in VASP, with the learned potential PET-MAD choosing the steps, 6 runs (80 atoms): 672 to 1,148 s each on 16 vCPUs (AMD EPYC, Intel Xeon).", "rev-vdW-DF2 single point on a slab in VASP, with Bader's charges by critic2, 5 runs (80 atoms): 1,516 to 4,116 s each on 16 vCPUs (AMD EPYC, Intel Xeon).", "RPBE, BEEF-vdW and r²SCAN+rVV10 single points on a slab in VASP, 5 runs (80 atoms): 5,618 to 10,332 s each on 16 vCPUs (AMD EPYC, Intel Xeon).", "rev-vdW-DF2 test for spin in VASP, 5 runs (80 atoms): 1,394 to 6,959 s each on 16 vCPUs (AMD EPYC, Intel Xeon).", "rev-vdW-DF2 relaxation of a molecule, and its single points in four functionals, in VASP, 2 runs (2 to 4 atoms): 132 to 197 s each on 16 vCPUs (AMD EPYC)."]}